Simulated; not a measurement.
{"formula": "C11H10O2", "space_group": "P2_1", "property": "band gap", "method": {"name": "HSE06, without phonons or spin–orbit coupling, but for the values that name the coupling", "program": "dft", "known_error": ""}, "notes": ["HSE06's band edges were sought on its k-mesh, at points where the ground state's bands lie at or near their edges, and where its own levels pointed to a narrower gap. So a place that symmetry doesn't fix is usually taken from those bands, and is only rough.", "Coordinates of k are in the reciprocal axes of the conventional cell."], "values": {"band_gap_eV": 3.34, "gap_type": "indirect", "valence_top_at": "near k = (0, 0.45, 0)", "conduction_bottom_at": "zone-boundary point k = (0.5, 0, −0.5)", "least_direct_gap_eV": 3.57, "least_direct_gap_at": "near k = (0, 0.34, 0)", "band_gap_with_spin_orbit_eV": 3.34}, "structure": {"cell": {"a": 8.434, "b": 4.748, "c": 10.201, "beta": 97}, "sites": [["C", "2a", 0.0499, 0, 0.2301], ["C", "2a", 0.0731, 0.8367, 0.1228], ["C", "2a", 0.1501, 0.3645, 0.3941], ["C", "2a", 0.1689, 0.1953, 0.2833], ["C", "2a", 0.1996, 0.2833, 0.7523], ["C", "2a", 0.2146, 0.8628, 0.0633], ["C", "2a", 0.2668, 0.5532, 0.4417], ["C", "2a", 0.3127, 0.2181, 0.2233], ["C", "2a", 0.3317, 0.0477, 0.1123], ["C", "2a", 0.4088, 0.5745, 0.383], ["C", "2a", 0.432, 0.408, 0.2769], ["H", "2a", 0.0156, 0.1863, 0.9181], ["H", "2a", 0.0421, 0.3455, 0.4412], ["H", "2a", 0.1501, 0.0703, 0.7399], ["H", "2a", 0.2302, 0.7337, 0.978], ["H", "2a", 0.245, 0.3168, 0.8561], ["H", "2a", 0.2498, 0.6855, 0.5256], ["H", "2a", 0.2962, 0.3102, 0.6919], ["H", "2a", 0.4578, 0.9203, 0.7674], ["H", "2a", 0.5003, 0.7212, 0.4236], ["H", "2a", 0.4907, 0.9009, 0.009], ["O", "2a", 0.0832, 0.4888, 0.7068], ["O", "2a", 0.4721, 0.0755, 0.0571]], "relaxed_in": "r²SCAN+rVV10", "starting_structure": "a measured one from the Crystallography Open Database"}, "ground_state": {"method": "r²SCAN+rVV10", "program": "dft", "energy_above_hull_meV_per_atom": 188, "band_gap_eV": 2.63, "magnetic_order": "none"}, "notes_on_the_results": {"notes": ["Spin–orbit coupling doesn't change the gap in r²SCAN on this structure, and so is taken not to change HSE06's.", "The remaining notes are on the crystal's structure and ground state.", "Its volume ends 7% smaller than in the measured structure from which it began. The calculation leaves out thermal and zero-point expansion."]}, "run_times": {"this_property": ["HSE06 single point with band energies (46 atoms, 30 k-points, bands at 8 k-points): 44 s on 16 vCPUs (AMD EPYC).", "r²SCAN single point (46 atoms, 24 k-points): 16 s on 4 vCPUs (AMD EPYC).", "r²SCAN single point (46 atoms, 96 k-points): 17 s on 16 vCPUs (AMD EPYC).", "r²SCAN single point with band energies, 3 runs (46 atoms, 24 k-points): from 12 s (bands at 18 k-points) to 21 s (bands at 71 k-points) on 16 vCPUs (AMD EPYC), summing to 48 s.", "r²SCAN+SOC single point with band energies (46 atoms, 24 k-points, with a search for the band edges over many further k-points): 88 s on 16 vCPUs (AMD EPYC).", "Together these used 54 vCPU-minutes.", "Of these, the runs added for a study of the band edges with spin–orbit coupling (methods run: r²SCAN, r²SCAN+SOC) used 42 vCPU-minutes.", "A calculation may also rest on runs that weren't added for it."]}}